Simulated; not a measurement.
{"formula": "Sr4Ag2N", "space_group": "I4/mmm", "property": "electric field gradients and quadrupole couplings", "method": {"name": "r²SCAN", "program": "dft", "known_error": "In our tests on 74 crystals, 83 quadrupole couplings of various elements lay typically 10% from the measured ones, and within 25% four times in five, though small ones can be far off."}, "notes": ["The gradients are for atoms at rest. Vzz is the tensor's principal value of largest size. A coupling is the size of eQVzz/h, for the isotope's tabulated quadrupole moment Q (Stone, IAEA, INDC(NDS)-0833, 2021). A site's number counts its element's sites in the structure's order."], "caution": "Some of these results are doubtful; see the notes after them.", "structure": {"cell": {"a": 5.163, "c": 16.152}, "sites": [["Sr", "4c", 0, 0.5, 0], ["Sr", "4e", 0, 0, 0.1633], ["Ag", "4e", 0, 0, 0.3635], ["N", "2a", 0, 0, 0]], "relaxed_in": "r²SCAN", "starting_structure": "a calculated one from the Alexandria database"}, "values": {"sites": {"Sr1": {"Vzz_1e21_V_per_m2": -20.3, "asymmetry": 0.15, "isotope": "87Sr", "quadrupole_coupling_size_MHz": 150, "highest_NQR_line_MHz": 24.9}, "Sr2": {"Vzz_1e21_V_per_m2": -7.77, "asymmetry": 0.0, "isotope": "87Sr", "quadrupole_coupling_size_MHz": 57.3, "highest_NQR_line_MHz": 9.55}, "Ag": {"Vzz_1e21_V_per_m2": 3.01, "asymmetry": 0.0}, "N": {"Vzz_1e21_V_per_m2": 1.17, "asymmetry": 0.0, "Vzz_axis": "along c (towards a neighbouring Sr)", "isotope": "14N", "quadrupole_coupling_size_MHz": 0.581, "highest_NQR_line_MHz": 0.435}}}, "ground_state": {"method": "r²SCAN", "program": "dft", "energy_above_hull_meV_per_atom": 80, "magnetic_order": "none"}, "notes_on_the_results": {"notes": ["By Löwdin's projections, N's p orbital along the axis of Vzz holds 1.39 electrons, and the two across it 1.43 each on average. These counts move charge from anions to cations, so they compare only between sites with like neighbours, and to about 0.03 electron. In our tests an imbalance of under 0.2 electron followed the gradient poorly.", "At Sr1, Sr2 and Ag, a coarser mesh of k-points may change the gradient by up to a quarter, or by 0.04 × 10²¹ V/m² where it is small."]}, "run_times": {"this_property": ["r²SCAN single point with electric field gradients (7 atoms, 1,944 k-points): 11 s on 16 vCPUs (AMD EPYC).", "r²SCAN single point with electric field gradients (7 atoms, 972 k-points): 18 s on 4 vCPUs (AMD EPYC).", "r²SCAN single point (7 atoms, 392 k-points): 15 s on 4 vCPUs (AMD EPYC).", "Together these used 5.1 vCPU-minutes."]}}